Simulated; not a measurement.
{"formula": "Mg3CrH7", "space_group": "Cmcm", "property": "magnetic ground state among collinear orders", "method": {"name": "r²SCAN", "program": "dft", "known_error": "On metals of V to Ni other than oxides and halides in our tests, it told rightly whether a magnet has a net moment or is an antiferromagnet in 82 of 96, made strong magnets' net moments 14% too large on average, and gave moments to 13 of 22 that have no magnetic order. Its competing phases and elements may have used any of our builds. Put on one zero, their energies agreed within 0.13 meV per atom in nine of ten, but about one magnetic run in fifty ended in another state."}, "notes": ["The moments are spins alone, and a site's is that within a sphere whose radius is about 0.4 of its atom's shortest bond.", "r²SCAN can give a metal moments that are too large, or that the real one lacks, and can choose the wrong order.", "r²SCAN puts the magnetic metals Cr, Fe and Co too low in energy beside many of their compounds, so this crystal's energy above the hull may be too high."], "caution": "Some of these results are doubtful; see the notes after them.", "values": {"magnetic_order": "ferromagnetic", "kind_of_order_is_decided_in_this_method": true, "net_moment_μB_per_formula_unit": 1.0, "magnetisation_T": 0.12, "site_moments_μB": {"Cr": 0.7}, "spin_polarisation_at_fermi_level_percent": -100, "whole_band_gap_of_the_insulating_spin_eV": 2.2, "list_of_orders_from_another_structure_or_filling": [{"order": "parallel spins", "energy_meV_per_magnetic_atom": 0}, {"order": "spins opposed in 2/3 of the Cr–Cr pairs at 4.73 Å and half at 5.19 Å", "energy_meV_per_magnetic_atom": 7.6}, {"order": "spins opposed in 2/3 of the Cr–Cr pairs at 4.73 Å and none at 5.19 Å", "energy_meV_per_magnetic_atom": 9.2}, {"order": "spins opposed in none of the Cr–Cr pairs at 4.73 Å and half at 5.19 Å", "energy_meV_per_magnetic_atom": 10.6}]}, "structure": {"cell": {"a": 4.716, "b": 8.258, "c": 10.349}, "sites": [["Mg", "4c", 0, 0.0183, 0.25], ["Mg", "8f", 0, 0.337, 0.0671], ["Cr", "4a", 0, 0, 0], ["H", "4c", 0, 0.2948, 0.25], ["H", "8f", 0, 0.1638, 0.5971], ["H", "16h", 0.2427, 0.4272, 0.5969]], "relaxed_in": "r²SCAN", "starting_structure": "a guess, made by putting other elements into another crystal's structure, and relaxing or resizing it with learned potentials"}, "ground_state": {"method": "r²SCAN", "program": "dft", "energy_above_hull_meV_per_atom": 44}, "notes_on_the_results": {"notes": ["By their coarse meshes of k-points, the list's energies can be several meV off.", "The runs in the list of orders had another structure, spin state or filling of the orbitals than the ground state, so their energies don't measure the coupling of its spins.", "The polarisation is averaged over about 0.1 eV, and is negative since it favours the minority spin.", "The crystal's relaxation began in space group P6_3/mmc with 22 atoms in the primitive cell, and didn't keep that symmetry.", "This is the lowest state found from 12 collinear starts. The list's distances and energies, per Cr, are from rougher runs with fewer k-points, on the structure to which parallel spins first relaxed. With the two compared states relaxed and with the full k-points, the best other state (spins opposed in none of the pairs at 4.73 Å and all at 5.19 Å) lies 9.8 meV per Cr higher. The list leaves out further states, from +17.5 up.", "Parallel spins gain 43 meV per Cr by a distortion that changes the crystal's symmetry, to which an opposed order led, and the comparison allows for that.", "It is a half-metal, with its gap in the majority spin."]}}